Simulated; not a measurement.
{"material": "amorphous SiO₂/largely crystalline HfO₂ with an oxide layer of 75% In and 25% V", "family": "dipole layers between amorphous silica and largely crystalline hafnia", "design": {"dopant": "In", "codopant": "V", "share": 25}, "added_cations_1e14_per_cm2": {"In": 5.44, "V": 1.81}, "method": "Learned potentials made this structure. NEP89 quenched the two films, and PET-MAD relaxed them, and then, with every mass set to 25 u, melted the middle of the stack at 5000 K, held it at 3200 K for 4.5 ps, cooled it to 1400 K in 9 ps and then to 100 K, and relaxed it. r²SCAN at 500 eV (PAW, Γ point, dipole correction) then relaxed it for up to 12 steps, towards 0.12 eV/Å. Atoms tagged 0 stayed where the potentials put them, and those tagged 2 moved as one body. The undoped stacks' and crystalline oxides' values were calculated beforehand in the DFT code, with the same PAW files. A threshold shift is the vacuum step of a blank, which is the same stack with a layer of HfO₂, less this stack's.", "check_against_measurements": "This method missed its check: for six elements, differences between mean shifts were 0.32 V off, where 0.25 was allowed and predicting no change gives 0.44. That supports a large change's direction, and not its size. The other quantities are unchecked. No measured shift was compared for In. No measured shift was compared for V.", "limits": "There is no silicon channel, gate metal or fixed charge, and the layer was put at the interface by hand. The potentials have no explicit long-range electrostatics. PET-MAD's energies favour large dipoles more than r²SCAN's do, so it probably exaggerates differences between layers. The slab's free faces can set its gap. The melt's height is fixed by an assumed volume for each oxide, which the added thickness mostly repeats.", "note": "This is one small glass. Its step scatters from glass to glass by 0.6 to 1.2 V, depending on the layer, so only the mean of many is a prediction. A state's shares are as the DFT code divides it among the atoms, and another division would give other shares.", "zero_of_the_shifts": "The blank only adds HfO₂ to HfO₂, which should shift nothing, yet its vacuum step lies 0.26 ± 0.05 V from that of the stack with no layer, for an unknown cause. So the zero of these shifts is unsure by about that much, and those from the blank were mostly more negative than the measured ones. This layer's mean shift is negative from the blank and positive from the stack with no layer, so the calculation doesn't show which way it moves a threshold.", "threshold_shift_of_all_cells_V": {"mean": -0.093, "standard_error": 0.066, "cells": 123, "mean_from_the_stack_with_no_layer": 0.174}, "r2SCAN": {"vacuum_step_hafnia_less_silica_eV": -1.873, "slab_gap_eV": 2.633, "highest_filled_state_shares": {"Si": 0.0, "O": 0.95, "Hf": 0.04, "In": 0.0, "V": 0.0}, "lowest_empty_state_shares": {"Si": 0.01, "O": 0.33, "Hf": 0.01, "In": 0.11, "V": 0.54}, "threshold_shift_V": 0.18, "largest_force_left_eV_per_angstrom": 1.165, "dopants": {"In": {"effective_coordination_number": 4.6, "oxygen_bond_angstrom": 2.128, "share_of_its_oxygens_on_Si": 0.43, "share_of_its_oxygens_on_Hf": 0.57}, "V": {"effective_coordination_number": 3.69, "oxygen_bond_angstrom": 1.702, "share_of_its_oxygens_on_Si": 0.12, "share_of_its_oxygens_on_Hf": 0.5}}, "Si_O_Si_bridges": 42, "oxygens_on_one_Si": 12, "O_O_bonds": 0}, "structure_from_the_learned_potentials": {"cell_angstrom": [10.5, 10.5, 29.0], "elements": "Si O O O O O Si O O O O O Si Si O Si O O O Si O O O Si O Si Si Si O O Si Si O Si Si Si O O O Si Si O Si O O Si O O O O O Si O Si O O O O Si O Si O Si O O O O O O O O O O O O O O O Hf Hf O O O O O Hf Hf Hf Hf O O O O O O O Hf O Hf Hf O Hf O Hf Hf O O O O O Hf O O O O O O Hf O O O Hf O O Hf Hf O Hf O O Hf O Hf Hf O Hf O O O O O O Hf Hf O O In O O In O O In O O O In O In V O O V O In O", "tags": "1101111100111111100001001000011101100010000010000010101010100010111001111112221212212121112122112122222122211121121221121211111222122122111222111111111111111111111111", "positions_angstrom": [[10.456, 3.068, 11.203], [0.311, 6.426, 11.497], [5.498, 1.942, 7.675], [0.921, 1.851, 19.77], [6.908, 3.525, 13.441], [3.695, 8.105, 9.796], [2.658, 6.953, 9.301], [2.285, 2.839, 14.121], [8.62, 5.064, 6.576], [3.021, 6.167, 7.882], [2.756, 1.309, 12.025], [6.598, 4.453, 10.99], [5.005, 8.756, 10.509], [5.853, 3.698, 12.246], [5.467, 8.127, 11.963], [7.371, 10.248, 15.326], [8.248, 6.371, 11.762], [2.45, 4.68, 5.673], [6.457, 4.384, 7.904], [3.416, 8.642, 6.136], [3.221, 0.674, 7.315], [8.182, 5.71, 9.198], [1.993, 8.897, 6.932], [6.089, 3.212, 6.853], [9.162, 3.993, 11.065], [8.752, 9.887, 7.198], [2.376, 6.126, 6.367], [6.188, 8.374, 7.687], [5.011, 3.895, 5.85], [3.671, 1.761, 9.748], [1.628, 5.538, 11.72], [4.155, 1.276, 11.198], [9.232, 0.253, 5.898], [8.034, 5.129, 10.722], [9.587, 7.081, 12.331], [0.744, 7.982, 7.459], [3.233, 3.182, 7.668], [9.786, 8.64, 7.37], [1.184, 7.602, 8.988], [7.53, 5.58, 7.691], [8.826, 3.444, 6.477], [0.48, 1.343, 7.516], [0.002, 1.269, 5.956], [3.533, 9.895, 5.106], [2.678, 5.968, 10.582], [3.462, 3.5, 6.069], [7.404, 2.807, 6.005], [4.726, 8.61, 7.07], [8.807, 0.345, 8.517], [3.287, 2.171, 5.162], [7.496, 5.102, 16.269], [3.953, 1.818, 8.217], [0.164, 2.141, 12.536], [2.821, 0.724, 5.709], [2.052, 5.824, 13.317], [9.991, 2.781, 5.549], [5.328, 2.232, 11.712], [9.069, 2.975, 8.019], [5.304, 8.467, 13.56], [6.768, 6.92, 7.269], [9.789, 1.638, 8.576], [0.836, 6.633, 6.529], [1.623, 1.723, 13.091], [7.237, 9.408, 7.024], [4.711, 10.284, 10.945], [10.436, 1.982, 10.003], [1.287, 3.996, 11.349], [3.229, 7.18, 5.455], [1.272, 0.677, 5.195], [8.769, 0.068, 14.654], [4.527, 4.532, 12.648], [6.125, 8.6, 9.318], [1.201, 10.388, 18.186], [4.765, 3.614, 15.487], [8.852, 1.798, 20.189], [10.01, 5.265, 23.845], [1.953, 5.271, 23.884], [7.521, 3.523, 22.076], [2.448, 1.598, 18.373], [0.805, 0.015, 23.465], [8.909, 0.021, 18.286], [10.047, 3.515, 21.887], [1.954, 8.764, 23.884], [6.322, 9.566, 14.212], [4.755, 5.277, 23.826], [10.286, 0.002, 19.724], [3.385, 8.77, 22.349], [10.226, 3.483, 19.86], [2.568, 5.477, 18.18], [3.677, 10.364, 18.312], [4.756, 1.776, 23.828], [3.654, 8.737, 20.28], [10.047, 7.017, 21.888], [4.796, 7.022, 21.867], [1.224, 7.133, 18.119], [6.406, 10.449, 18.33], [8.638, 5.273, 22.372], [8.983, 5.225, 20.218], [8.638, 1.773, 22.372], [0.805, 7.018, 23.466], [7.523, 7.025, 22.076], [6.046, 0.025, 23.459], [4.755, 8.774, 23.823], [2.356, 8.755, 18.719], [0.807, 3.516, 23.466], [2.267, 0.017, 22.066], [4.795, 3.52, 21.871], [6.377, 7.12, 18.029], [8.927, 8.774, 20.216], [1.013, 2.782, 17.194], [6.048, 3.524, 23.459], [6.13, 1.758, 20.036], [6.196, 8.688, 20.049], [7.195, 5.274, 23.889], [3.616, 1.727, 20.133], [2.27, 3.52, 22.069], [10.01, 8.773, 23.844], [7.655, 8.787, 18.578], [2.764, 5.768, 15.99], [1.957, 1.766, 23.884], [7.533, 8.936, 16.362], [6.048, 7.024, 23.456], [3.599, 5.338, 20.089], [0.928, 5.02, 19.375], [1.037, 6.495, 15.043], [5.077, 6.983, 19.741], [1.176, 8.494, 15.254], [3.386, 1.769, 22.352], [7.198, 1.776, 23.894], [7.519, 0.026, 22.078], [4.975, 3.49, 19.661], [7.195, 8.776, 23.89], [3.386, 5.272, 22.352], [5.034, 10.46, 19.806], [2.267, 7.02, 22.065], [8.637, 8.775, 22.37], [0.902, 8.723, 20.097], [1.31, 0.389, 13.974], [8.914, 7.07, 18.252], [4.794, 0.023, 21.871], [10.015, 1.766, 23.84], [10.046, 0.013, 21.885], [10.283, 6.952, 19.667], [7.492, 1.622, 18.529], [6.412, 3.306, 18.076], [0.094, 5.217, 16.265], [6.88, 7.004, 15.966], [3.724, 7.158, 18.222], [3.438, 3.523, 18.223], [4.03, 5.42, 14.35], [6.94, 1.162, 16.091], [9.599, 8.68, 12.202], [7.62, 5.227, 18.413], [5.543, 7.017, 14.394], [4.456, 1.227, 14.184], [3.77, 8.816, 13.888], [7.015, 3.193, 15.415], [6.109, 5.214, 19.88], [2.733, 9.941, 15.152], [3.696, 2.31, 15.079], [9.874, 6.773, 13.93], [9.288, 2.863, 15.453], [10.139, 3.593, 16.643], [3.007, 1.206, 16.298], [10.245, 9.506, 13.909], [9.068, 3.438, 18.115]]}, "structure_after_r2SCAN": {"cell_angstrom": [10.5, 10.5, 29.0], "elements": "Si O O O O O Si O O O O O Si Si O Si O O O Si O O O Si O Si Si Si O O Si Si O Si Si Si O O O Si Si O Si O O Si O O O O O Si O Si O O O O Si O Si O Si O O O O O O O O O O O O O O O Hf Hf O O O O O Hf Hf Hf Hf O O O O O O O Hf O Hf Hf O Hf O Hf Hf O O O O O Hf O O O O O O Hf O O O Hf O O Hf Hf O Hf O O Hf O Hf Hf O Hf O O O O O O Hf Hf O O In O O In O O In O O O In O In V O O V O In O", "tags": "1101111100111111100001001000011101100010000010000010101010100010111001111112221212212121112122112122222122211121121221121211111222122122111222111111111111111111111111", "positions_angstrom": [[10.415, 2.885, 11.23], [0.13, 6.186, 11.589], [5.498, 1.942, 7.675], [0.344, 1.075, 19.392], [6.796, 3.41, 13.232], [3.61, 8.019, 9.784], [2.583, 6.885, 9.293], [2.205, 2.474, 13.975], [8.62, 5.064, 6.576], [3.021, 6.167, 7.882], [2.633, 0.959, 11.89], [6.515, 4.186, 10.761], [4.97, 8.56, 10.479], [5.722, 3.527, 12.043], [5.425, 7.721, 11.809], [7.255, 9.617, 15.153], [8.054, 6.104, 11.758], [2.45, 4.68, 5.673], [6.457, 4.384, 7.904], [3.416, 8.642, 6.136], [3.221, 0.674, 7.315], [8.203, 5.608, 9.202], [1.993, 8.897, 6.932], [6.089, 3.212, 6.853], [9.082, 3.776, 11.096], [8.752, 9.887, 7.198], [2.376, 6.126, 6.367], [6.188, 8.374, 7.687], [5.011, 3.895, 5.85], [3.647, 1.579, 9.723], [1.515, 5.383, 11.71], [4.081, 1.03, 11.153], [9.232, 0.253, 5.898], [7.96, 4.899, 10.652], [9.36, 6.82, 12.351], [0.744, 7.982, 7.459], [3.233, 3.182, 7.668], [9.786, 8.64, 7.37], [1.128, 7.56, 8.99], [7.53, 5.58, 7.691], [8.826, 3.444, 6.477], [0.48, 1.343, 7.516], [0.002, 1.269, 5.956], [3.533, 9.895, 5.106], [2.496, 5.873, 10.545], [3.462, 3.5, 6.069], [7.404, 2.807, 6.005], [4.726, 8.61, 7.07], [8.807, 0.345, 8.517], [3.287, 2.171, 5.162], [7.502, 4.264, 15.954], [3.953, 1.818, 8.217], [0.096, 1.848, 12.494], [2.821, 0.724, 5.709], [1.994, 5.668, 13.273], [9.991, 2.781, 5.549], [5.206, 2.022, 11.69], [9.069, 2.975, 8.019], [5.377, 7.943, 13.416], [6.768, 6.92, 7.269], [9.789, 1.638, 8.576], [0.836, 6.633, 6.529], [1.543, 1.324, 12.997], [7.237, 9.408, 7.024], [4.738, 10.065, 11.008], [10.459, 1.875, 9.993], [1.22, 3.826, 11.416], [3.229, 7.18, 5.455], [1.272, 0.677, 5.195], [8.781, -0.544, 14.883], [4.404, 4.388, 12.4], [6.095, 8.512, 9.31], [0.679, 9.708, 17.756], [4.627, 3.299, 15.271], [8.283, 1.022, 19.732], [9.406, 4.445, 23.346], [1.349, 4.451, 23.386], [6.918, 2.703, 21.578], [1.833, 0.914, 17.938], [0.201, -0.804, 22.966], [8.361, -0.776, 17.89], [9.444, 2.695, 21.389], [1.351, 7.945, 23.386], [6.345, 9.153, 13.868], [4.151, 4.457, 23.328], [9.745, -0.78, 19.266], [2.782, 7.95, 21.851], [9.677, 2.676, 19.345], [2.043, 4.634, 17.857], [3.154, 9.466, 17.593], [4.153, 0.956, 23.329], [2.999, 8.03, 19.742], [9.443, 6.197, 21.39], [4.192, 6.202, 21.369], [0.688, 6.306, 17.414], [5.827, 9.639, 17.822], [8.034, 4.453, 21.874], [8.379, 4.467, 19.689], [8.034, 0.953, 21.873], [0.202, 6.198, 22.968], [6.92, 6.205, 21.578], [5.442, -0.795, 22.961], [4.151, 7.954, 23.325], [1.773, 7.962, 18.101], [0.203, 2.697, 22.968], [1.663, -0.803, 21.568], [4.191, 2.7, 21.373], [5.915, 6.269, 17.678], [8.332, 7.884, 19.729], [0.469, 2.289, 17.001], [5.444, 2.704, 22.961], [5.533, 0.92, 19.556], [5.588, 7.928, 19.612], [6.591, 4.455, 23.39], [3.016, 0.852, 19.608], [1.666, 2.7, 21.571], [9.407, 7.953, 23.345], [7.058, 7.969, 18.103], [2.484, 4.991, 15.758], [1.353, 0.946, 23.386], [7.206, 8.201, 16.008], [5.444, 6.205, 22.958], [3.033, 4.561, 19.679], [0.342, 4.351, 19.003], [0.883, 6.007, 15.041], [4.549, 6.191, 19.303], [1.22, 8.009, 15.255], [2.783, 0.95, 21.854], [6.594, 0.956, 23.396], [6.916, -0.794, 21.579], [4.466, 2.678, 19.238], [6.591, 7.956, 23.392], [2.782, 4.452, 21.853], [4.442, 9.636, 19.276], [1.663, 6.2, 21.566], [8.034, 7.956, 21.872], [0.314, 7.879, 19.481], [1.327, -0.028, 13.884], [8.491, 6.378, 17.591], [4.19, -0.797, 21.372], [9.411, 0.947, 23.342], [9.442, -0.807, 21.387], [9.698, 6.169, 19.141], [6.958, 0.815, 18.054], [5.871, 2.553, 17.673], [-0.296, 4.501, 15.653], [7.381, 6.227, 15.46], [3.166, 6.356, 17.849], [2.94, 2.793, 17.864], [3.985, 5.139, 14.221], [6.717, 0.531, 15.868], [9.441, 8.405, 12.306], [7.017, 4.409, 17.97], [5.714, 6.483, 14.154], [4.387, 0.922, 14.098], [3.852, 8.186, 13.866], [6.694, 2.486, 15.013], [5.543, 4.395, 19.506], [2.878, 9.448, 15.085], [3.547, 1.968, 14.982], [9.525, 6.446, 13.993], [8.978, 2.144, 14.98], [9.576, 2.996, 16.194], [2.771, 0.815, 16.083], [10.297, 9.108, 13.971], [8.509, 2.585, 17.666]]}, "run_times": ["melt and quench of 2 cells with the learned potential PET-MAD, 64 runs (166 atoms): 2,128 to 5,548 s each on 4 vCPUs (AMD EPYC, Intel Xeon).", "r²SCAN relaxation, 127 runs (166 atoms): 118 to 1,987 s each on 16 vCPUs (AMD EPYC, Intel Xeon).", "HSE06 single point, 4 runs (166 atoms): 522 to 996 s each on 16 vCPUs (AMD EPYC, Intel Xeon)."]}